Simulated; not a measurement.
{"formula": "InSiTe", "space_group": "R-3m", "property": "lattice thermal conductivity", "of": {"temperature_K": 300}, "method": {"name": "the phonons' Boltzmann equation with three-phonon, four-phonon and isotope scattering, and wave-like tunnelling between branches, on forces from r²SCAN+rVV10", "program": "The DFT code, phono3py 4.13 and FourPhonon 1.3, with our own scripts for the force constants", "known_error": "In our test of r²SCAN+rVV10 near 300 K on 14 crystals of layers or chains, and none of molecules, it was typically a factor of 1.4 from the measured value, and mostly too high."}, "notes": ["The crystal is taken as perfectly ordered, and any mixing of its elements on one kind of site, as in a solid solution, would usually lower the conductivity, and greatly if their masses differ widely.", "The conductivity is a mean over directions, for the perfect lattice as it is at 0 K, whether or not that survives to this temperature.", "The force constants were fitted to the forces in 124 randomly displaced supercells, with Born charges found by perturbation theory with r²SCAN.", "Across weak bonds the value is the least sure: in three layered crystals, other random supercells moved it by 11 to 24%, and the ratio of the best direction to the worst by up to 37%.", "The strongest bonds set the cubic forces' share, which says little of a loosely held atom.", "The carriers' medians are weighted by the heat that each mode carries, and that of the free path needn't be the product of the other two. These medians follow whichever modes still carry the heat, so more scattering can raise them.", "The carriers' speed along a direction is only its part that way, and the figures that name no direction are of the mean.", "Branches are counted from the lowest at each wavevector.", "The phonons' mesh has 2,025 wavevectors, and a listed mode's share of the heat is that of all its equivalent wavevectors together. The modes nearest Γ also stand for the longer waves that the mesh misses, so their shares, and those of the lowest frequencies, depend on the mesh. The four-phonon rates are sampled at random, so the lifetime and share of a mode that is scattered mostly that way can be far off.", "The grains' walls are taken to scatter every phonon. The values by axis within one grain have the bulk crystal's tunnelling.", "Wavevectors q are in the reciprocal axes of the conventional cell.", "The values leave out spin–orbit coupling.", "The remaining notes are on the crystal's structure and ground state.", "Without spin–orbit coupling, a narrow gap in r²SCAN+rVV10 of a compound of Sb, Te, Hg or Tl can be too wide as well as too narrow.", "With spin–orbit coupling a gap in r²SCAN+rVV10 is usually too narrow, so it needn't be nearer the real one than the gap without."], "caution": "The crystal's structure or ground state is in some doubt; see the notes after the results.", "values": {"conductivity_W_per_m_K": 15, "conductivity_by_axis_W_per_m_K": {"a": 22, "b": 22, "c": 2.1}, "isotopically_pure_conductivity_W_per_m_K": 16, "conductivity_in_100_nm_grains_W_per_m_K": 7.7, "conductivity_by_axis_within_one_100_nm_grain_W_per_m_K": {"a": 11, "b": 11, "c": 1.1}, "frequency_below_which_heat_is_carried_in_100_nm_grains_cm-1": {"50%": 60, "90%": 205}, "percent_of_heat_by_the_lowest_three_branches_in_100_nm_grains": 40, "lattice_thermal_diffusivity_mm2_per_s": 12, "isochoric_heat_capacity_MJ_per_m3_K": 1.29, "heat_carriers": {"median_free_path_nm": 91, "median_speed_km_per_s": 1.8, "median_lifetime_ps": 69, "percent_of_heat_capacity_that_carries_half_the_heat": 5.7}, "heat_carriers_along_the_best_direction": {"median_speed_km_per_s": 1.5, "median_lifetime_ps": 69, "percent_of_heat_capacity_that_carries_half_the_heat": 3.3}, "heat_carriers_along_the_worst_direction": {"median_speed_km_per_s": 0.52, "median_lifetime_ps": 69, "percent_of_heat_capacity_that_carries_half_the_heat": 1.4}, "frequency_below_which_heat_is_carried_cm-1": {"50%": 49, "90%": 184}, "percent_of_heat_by_frequency_cm-1": {"0 to 25": 13, "25 to 50": 39, "50 to 75": 21, "75 to 100": 3, "100 to 125": 4, "125 to 150": 5, "150 to 175": 3, "175 to 200": 4, "200 to 225": 2, "over 225": 5}, "percent_of_heat_by_branch": {"1": 12, "2": 21, "3": 20, "4": 10, "5": 9, "6": 1, "7 to 18": 26}, "modes_that_carry_the_most_heat": [{"branch": 3, "at": "q = (1/15, 0, 0)", "equivalent_wavevectors": 6, "frequency_cm-1": 24, "speed_km_per_s": 3.5, "lifetime_ps": 190, "percent_of_heat": 2.6}, {"branch": 3, "at": "q = (1/15, 0, 1/3)", "equivalent_wavevectors": 6, "frequency_cm-1": 24, "speed_km_per_s": 3.5, "lifetime_ps": 160, "percent_of_heat": 1.7}, {"branch": 3, "at": "q = (0, 1/15, 1/3)", "equivalent_wavevectors": 6, "frequency_cm-1": 25, "speed_km_per_s": 3.5, "lifetime_ps": 130, "percent_of_heat": 1.5}, {"branch": 2, "at": "q = (1/15, 0, 0)", "equivalent_wavevectors": 6, "frequency_cm-1": 14, "speed_km_per_s": 2.1, "lifetime_ps": 280, "percent_of_heat": 1.4}, {"branch": 2, "at": "q = (0, 1/15, 1/3)", "equivalent_wavevectors": 6, "frequency_cm-1": 15, "speed_km_per_s": 2.0, "lifetime_ps": 250, "percent_of_heat": 1.0}, {"branch": 2, "at": "q = (1/15, 1/15, 1/3)", "equivalent_wavevectors": 12, "frequency_cm-1": 26, "speed_km_per_s": 2.2, "lifetime_ps": 140, "percent_of_heat": 0.9}, {"branch": 2, "at": "q = (1/15, 0, 1/3)", "equivalent_wavevectors": 6, "frequency_cm-1": 16, "speed_km_per_s": 2.1, "lifetime_ps": 170, "percent_of_heat": 0.7}, {"branch": 1, "at": "q = (1/15, 0, 0)", "equivalent_wavevectors": 6, "frequency_cm-1": 11, "speed_km_per_s": 1.9, "lifetime_ps": 170, "percent_of_heat": 0.7}], "heat_capacity_weighted_anharmonic_linewidth_percent_of_frequency": 0.46, "cubic_forces_at_classical_thermal_displacements_percent_of_harmonic": 17, "four_phonon_percent_of_heat_carrying_phonons_scattering": 25, "tunnelling_percent_of_conductivity": 0}, "structure": {"cell": {"a": 4.104, "c": 36.788}, "sites": [["In", "6c", 0, 0, 0.2463], ["Si", "6c", 0, 0, 0.1761], ["Te", "6c", 0, 0, 0.3799]], "relaxed_in": "r²SCAN+rVV10", "starting_structure": "a guess, made by putting other elements into a structure that a learned potential had relaxed, and scaling its cell"}, "ground_state": {"method": "r²SCAN+rVV10", "program": "dft", "energy_above_hull_meV_per_atom": 100, "magnetic_order": "none"}, "notes_on_the_results": {"notes": ["The conductivity would be 57% higher without four-phonon scattering, and 12% lower in the relaxation-time approximation. The rise without four-phonon scattering is more than those collisions' share suggests, partly since it rests on modes with little other scattering, which are sampled coarsely.", "Our own correction for the longest sound waves, which phono3py's mesh samples poorly, gives 5% of the conductivity.", "By the fitted force constants, the lowest optical mode at Γ is 34 cm⁻¹, moving the atoms mostly perpendicular to c, with 52% of its kinetic energy on Te and 48% on In; and the lowest mode of the waves that double the cell, at q = (0, 0, 3/2), is 16 cm⁻¹, moving the atoms mostly perpendicular to c, with 46% of its kinetic energy on Te, 43% on In and 11% on Si. Under 40 cm⁻¹ the fit can be off by tens of cm⁻¹, and can hide a weak instability.", "A separate calculation of its harmonic spectrum, by frozen waves, found no imaginary mode at its own wavevectors.", "The remaining notes are on the crystal's structure and ground state.", "The crystal's relaxation moved far from the starting structure."]}, "run_times": {"this_property": ["Drawing of randomly displaced supercells: 1 s on 4 vCPUs (AMD EPYC).", "r²SCAN+rVV10 single point, 96 runs: from 8 s (30 atoms, 8 k-points) to 18 s (30 atoms, 24 k-points) on 16 vCPUs, summing to 18 min.", "r²SCAN+rVV10 single point, 32 runs: from 18 s (18 atoms, 16 k-points) to 26 s (18 atoms, 18 k-points) on 4 vCPUs (AMD EPYC), summing to 11 min.", "r²SCAN DFPT permittivity and Born charges with their ground state (6 atoms, 256 k-points, further k-points of its own for the field's response): 61 s on 16 vCPUs (AMD EPYC).", "phono3py and FourPhonon, phonon Boltzmann transport with three-phonon scattering and randomly sampled four-phonon processes, after a fit of force constants to given forces (6 atoms, 2,025 three-phonon q-points): 5.9 min on 16 vCPUs (AMD EPYC).", "Together these used 7.4 vCPU-hours."]}}